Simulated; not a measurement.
{"property": "adsorption energy", "adsorbate": "SiMe3(OMe)", "adsorbate_name": "methoxytrimethylsilane", "adsorbate_formula": "C4H12OSi", "surface": "W(110), with half a layer of O in threefold hollows (2×1)", "series": ["Adsorption of trimethylsilyl compounds, Me3SiX, on W(110), with half a layer of O in threefold hollows (2×1), changing the group X", "Adsorption of SiMe3(OMe) on metals with adsorbed O, changing the metal, with its usual cover of O"], "definition": "The energy of the slab with one adsorbate, less those of the relaxed clean slab and the free adsorbate, so that a negative one means binding. It has no zero-point, thermal or spin–orbit term.", "method": "Plane-wave PAW DFT, with a dipole correction and Gaussian smearing of 0.2 eV, extrapolated to none. r²SCAN+rVV10 relaxed the slabs at a cutoff of 570 eV with a Γ-centred 3×3 mesh. rev-vdW-DF2 and vdW-DF2 each relaxed the lowest structure and its references again, with no search of its own (so a looser form may be lower in it) and with the slab scaled to its own lattice, at 510 eV (570 for vdW-DF2). The free adsorbate is in a box, at Γ with 0.01 eV of smearing, relaxed from a conformer that the learned potential OrbMol chose. The DFT code's cutoffs are the middle of a smooth edge, and its single points have its search for lower electronic states. The slab's runs have no spin.", "slab": "The slab was cut from the bulk crystal, with 4 atomic layers. The lowest 2 are held at the bulk's places. Its cell has 64 W and 8 O, and one adsorbate on one side, which is 0.88 per nm².", "search": "The learned potential PET-MAD with D3 and another learned potential proposed poses from 240 starts and 48 further moves. DFT took a few steps in 13 trials, and went on to relax 7. The search was for the whole molecule, and didn't look for its reactions, whose products may lie much lower. Starts were put in contact, so a barrier may lie between the gas and a structure here.", "known_errors": "This sort of face wasn't checked against measurements. On others r²SCAN+rVV10 mostly bound small adsorbates too strongly, with mean errors of 23% for atoms, radicals and CO on bare metals, 31% for other molecules there and 41% on bare conducting compounds. Against the RPA on its own structures, on Cu, Ru, Mo and TiN, r²SCAN+rVV10 bound molecules more strongly by 0.42 eV on average (44%, in 38 cases), and atoms and radicals by 0.45 eV (12%, in 17). rev-vdW-DF2 did so by 21% and 13%. In 70 random cases, two searches that were at least as thorough as this one differed by over 0.05 eV in five (by up to 1.2 eV, or about 50%), and in a sixth only one of them found a minimum with the molecule whole. So a lower structure is missed in a few per cent or more. In 25 cases, 1.3 to 2 times the area moved the energy by 0.02 eV on average (1%), and 0.19 at most. On ten metallic faces two more held layers moved CO's and O's energies by 0.06 eV on average (2%), and by 0.13 at most.", "adsorption_energy_eV": {"r²SCAN+rVV10": -0.85, "rev-vdW-DF2": -0.67, "vdW-DF2": -0.59}, "agreement": "The 3 functionals agree on the sign. They span 0.26 eV, or 31% of r²SCAN+rVV10's value.", "lower_product_from_another_start": {"about": "So in r²SCAN+rVV10 the whole adsorbate is at best metastable. The barrier to this wasn't calculated and may be high, and other products may lie lower.", "binding": "It is split into C3H9Si (bonded to the surface's O) and CH3O (bonded to the surface's W). Within the adsorbate 1 Si–O bond opened.", "energy_from_the_same_zero_eV": {"r²SCAN+rVV10": -1.56, "rev-vdW-DF2": -1.31, "vdW-DF2": -0.99}}, "log10_of_the_desorption_rate_per_s": {"about": "Only an estimate, which takes the binding energy for the barrier. Its prefactor of 1e16 per second is assumed, and could be off by two or three powers of ten. Each 0.1 eV of error in the energy is about another, and r²SCAN+rVV10 mostly binds too strongly, so the true rate is probably higher, and may lie outside the range. A reaction may come first.", "150 °C": {"r²SCAN+rVV10": 6, "range_over_the_functionals": [6, 9]}, "300 °C": {"r²SCAN+rVV10": 9, "range_over_the_functionals": [9, 11]}}, "in_r²SCAN+rVV10": {"geometry": {"about": "A bond here is a distance within 0.4 Å of the sum of two covalent radii, or 0.3 Å with H.", "binding": "Its O is bonded to 1 W of the surface.", "bonds_to_the_surface": {"adsorbate O (which had bonds to 1 C and 1 Si) to surface W (which had 1 O among its neighbours)": {"ang": [2.48], "bond_index_ICOBI": [0.18]}}, "height_of_its_lowest_O_over_the_outermost_O_ang": 1.27, "its_most_changed_bonds_free_and_adsorbed_ang": {"Si–O": [[1.653, 1.726]], "C–O": [[1.413, 1.446]], "Si–C": [[1.868, 1.85], [1.868, 1.864], [1.858, 1.86]]}, "angles_free_and_adsorbed_deg": {"at its bonded O": [[122.8], [109.0]]}, "largest_move_in_the_slab_but_for_H_ang": {"W": 0.12}, "shortest_distance_to_its_periodic_images_ang": 5.75}, "parts_of_the_energy_eV": {"straining_the_slab": 0.13, "straining_the_adsorbate": 0.25, "between_its_periodic_images_without_the_slab": 0.0, "joining_the_two_in_those_shapes": -1.23}, "rVV10's_term_within_the_whole_eV": -0.6, "bader_charges_e": {"net_on_the_adsorbate's_atoms": 0.03, "at_its_closest_bonds_before_and_after": {"adsorbate O (which had bonds to 1 C and 1 Si)": [-1.42, -1.37], "surface W (which had 1 O among its neighbours)": [0.38, 0.55]}}, "dipole_of_the_free_adsorbate_debye": 0.98, "work_function_clean_and_covered_eV": [5.13, 4.0], "d_band_centre_of_the_clean_site_from_the_fermi_level_eV": {"W": -0.18}, "other_relaxed_structures": [{"binding": "Its O is near enough to the surface's W for a long or partial bond.", "closest_bonds": ["adsorbate O (which had bonds to 1 C and 1 Si) to surface W (which had 1 O among its neighbours), 2.71 Å"], "energy_from_the_same_zero_eV": -0.78}], "structure": {"about": "In Å, from the slab's nearest atom, with z along the outward normal.", "cell_ang": [[10.951, 0.0, 0.0], [-3.65, 10.325, 0.0], [0.0, 0.0, 29.0]], "adsorbate": ["Si 1.59 3.28 2.62", "C -0.09 3.20 3.43", "H -0.07 2.49 4.26", "H -0.82 2.85 2.70", "H -0.44 4.15 3.83", "C 2.11 1.57 2.16", "H 3.08 1.53 1.66", "H 2.23 1.04 3.12", "H 1.37 1.01 1.59", "C 2.92 4.00 3.71", "H 3.18 3.29 4.50", "H 2.65 4.94 4.18", "H 3.82 4.17 3.11", "C 1.28 5.71 1.78", "O 1.42 4.35 1.28", "H 0.80 5.71 2.76", "H 0.62 6.26 1.10", "H 2.25 6.19 1.82"], "nearest_atoms_of_the_slab": ["O 0.00 0.00 0.00", "O 4.57 2.60 0.01", "O 2.76 7.77 0.00", "W 2.20 4.32 -1.07", "W 1.30 6.95 -1.21", "O 3.72 5.22 0.04", "O -0.91 2.58 0.01", "W 3.12 1.77 -1.20", "O -1.82 5.17 0.01", "W 0.49 1.66 -1.16", "W -1.33 6.82 -1.15", "W -0.43 4.23 -1.14", "O 5.46 0.01 0.01", "W 1.42 -0.93 -1.15", "W 4.16 6.83 -1.15", "W 4.04 -0.81 -1.19", "O -2.74 7.75 0.00"]}}, "as_the_other_functionals_relaxed_it": {"rev-vdW-DF2": {"lattice_longer_by_percent": 0.3, "bond_from_its_O_to_W_ang": 2.53}, "vdW-DF2": {"lattice_longer_by_percent": 2.7, "binding": "No atom of it is within bonding distance of the surface, and it has no ordinary hydrogen bond.", "distance_from_its_O_to_W_ang": 3.35}}, "orbital_levels_from_the_vacuum_eV": {"about": "An empty level within 1.2 eV of the vacuum is left out.", "r²SCAN+rVV10": {"free_adsorbate": {"highest_filled": -6.44}}}, "runs_below": "They are those on the slab with its adsorbate, and any that ran out of memory. The references' had like inputs, and are left out with their warnings. The first steps were stopped after six on purpose, which the DFT code can call a failure.", "run_times": ["relaxations with a learned potential, and not DFT (90 atoms): 40 s on one shared H100.", "search for poses with the learned potential PET-MAD-S 1.6.0 and D3 (90 atoms): 1,183 s on 16 vCPUs (AMD EPYC).", "r²SCAN+rVV10 first steps from several poses in the DFT code, 4 runs (90 atoms): 2,251 to 3,141 s each on 8 vCPUs (AMD EPYC, Intel Xeon).", "r²SCAN+rVV10 relaxation, 7 runs (90 atoms): 170 to 1,987 s each on 8 vCPUs (AMD EPYC, Intel Xeon).", "r²SCAN+rVV10 single point, 3 runs (90 atoms): 204 to 385 s each on 16 vCPUs (AMD EPYC, Intel Xeon).", "run in the DFT code that needed more memory, 3 runs: 228 to 581 s each on 8 vCPUs (Intel Xeon).", "rev-vdW-DF2 relaxation, 2 runs (90 atoms): 906 to 2,522 s each on 8 vCPUs (AMD EPYC, Intel Xeon).", "rev-vdW-DF2 single point, 2 runs (90 atoms): 61 to 124 s each on 16 vCPUs (AMD EPYC, Intel Xeon).", "vdW-DF2 relaxation, 2 runs (90 atoms): 703 to 1,292 s each on 16 vCPUs (AMD EPYC, Intel Xeon).", "vdW-DF2 single point, 2 runs (90 atoms): 97 to 206 s each on 16 vCPUs (AMD EPYC, Intel Xeon)."]}